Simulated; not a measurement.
{"formula": "CrS6F2", "space_group": "C2/m", "property": "electronic permittivity and Born charges", "method": {"name": "HSE06 perturbation theory, with the ions held, on the structure from r²SCAN+rVV10, in its magnetic order", "program": "dft", "known_error": "In our tests of HSE06 on 15 magnetic insulators, beside four in which it gave no value or didn't finish, the electronic permittivity was typically 6% from the measured one, and no crystal's mean error was much over 10%, except in two compounds of Eu, whose values were 20 and 51% too high, but no tested crystal was made of layers or chains."}, "notes": ["The indices and the reflectance, at normal incidence, hold well below the gap and above the vibrations, and the polarisability is by Clausius and Mossotti's relation. A single permittivity is a mean over directions, and the single index and the reflectance follow from the mean electronic permittivity. The principal indices are listed lowest first, and the birefringence is their spread.", "Tensors have x along a and y in the plane of a and b, and a Born tensor is that of the atom at its site's listed position, with a row for each direction of the field. An element's sites are numbered in the structure's order.", "The remaining notes are on the crystal's structure and ground state.", "Without a U, the gap in r²SCAN+rVV10 of a compound with moments on an open d shell can be several times too narrow.", "r²SCAN+rVV10 can choose the wrong magnetic order, or give one to a crystal that really has none."], "caution": "Some of these results are doubtful; see the notes after them.", "structure": {"cell": {"a": 9.183, "b": 10.55, "c": 3.444, "beta": 87.29}, "sites": [["Cr", "2a", 0, 0, 0], ["S", "4i", 0.2965, 0, 0.8929], ["S", "8j", 0.1022, 0.3439, 0.8658], ["F", "4h", 0, 0.1114, 0.5]], "relaxed_in": "r²SCAN+rVV10", "starting_structure": "a calculated one from the Alexandria database"}, "values": {"electronic_permittivity": 4.3, "refractive_index": 2.07, "principal_refractive_indices": [1.936, 2.039, 2.237], "birefringence": 0.301, "reflectance_below_the_gap": 0.122, "electronic_polarisability_Å3_per_formula_unit": 20.8, "electronic_permittivity_tensor": [[5.0, 0, 0.05], [0, 4.16, 0], [0.05, 0, 3.75]], "born_charges_e": [{"site": "Cr", "mean": 2.62, "tensor": [[2.51, 0, 0.24], [0, 2.27, 0], [0.15, 0, 3.07]]}, {"site": "S1", "mean": -0.05, "tensor": [[-0.27, 0, -0.3], [0, 0.06, 0], [0.06, 0, 0.05]]}, {"site": "S2", "mean": 0.09, "tensor": [[0.01, 0.22, 0.13], [0.27, 0.16, -0.04], [0.01, 0.16, 0.09]]}, {"site": "F", "mean": -1.43, "tensor": [[-1.01, 0, -0.08], [0, -1.51, 0], [-0.14, 0, -1.77]]}]}, "ground_state": {"method": "r²SCAN+rVV10", "program": "dft", "energy_above_hull_meV_per_atom": 314, "magnetic_order": "antiferromagnetic"}, "notes_on_the_results": {"notes": ["Those differ slightly, which adds to the error of any difference between the runs, and can by itself fail a check.", "The field's k-mesh was a little too coarse. So HSE06's response is corrected by half of the change that PBEsol+U shows from that mesh to a converged one, since HSE06's electronic permittivity changed by about that share in our tests. Uncorrected, the mean electronic permittivity is 4.22.", "Light that passes straight through the layers has indices of 1.936 and 2.237, which differ by 0.301.", "Where the gap without exact exchange is narrow or closed, as it is here, HSE06's electronic permittivity can be far off.", "The structure's stability wasn't tested in HSE06. In r²SCAN+rVV10 a vibration at Γ is imaginary, at 143i cm⁻¹."]}, "run_times": {"this_property": ["HSE06 single point (18 atoms, 24 k-points, spin-polarised): 23 s on 16 vCPUs (AMD EPYC).", "HSE06 DFPT permittivity and Born charges with their ground state (18 atoms, 24 k-points, spin-polarised): 37 min on 32 vCPUs (AMD EPYC).", "PBEsol+U single point, 4 runs (18 atoms, spin-polarised): from 8 s to 11 s (both of those: 16 k-points, light settings) on 4 vCPUs (AMD EPYC), summing to 39 s.", "PBEsol+U single point (18 atoms, 120 k-points, spin-polarised): 10 s on 16 vCPUs (AMD EPYC).", "PBEsol+U search for the lowest filling of the orbitals, 2 runs (18 atoms, 12 k-points, spin-polarised, light settings): 5 to 19 s each on 4 vCPUs (AMD EPYC).", "PBEsol+U single point with band energies, 4 runs (18 atoms, 120 k-points, spin-polarised): from 11 s (bands at 15 k-points) to 22 s (bands at 78 k-points) on 16 vCPUs (AMD EPYC), summing to 57 s.", "PBEsol+U DFPT permittivity and Born charges with their ground state (18 atoms, 24 k-points, spin-polarised): 78 s on 16 vCPUs (AMD EPYC).", "PBEsol+U DFPT permittivity and Born charges with their ground state (18 atoms, 75 k-points, further k-points of its own for the field's response, spin-polarised): 34 s on 16 vCPUs (AMD EPYC).", "Together these used 21 vCPU-hours."]}}